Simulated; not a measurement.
{"formula": "BaCaB2O5", "space_group": "P2_1/c", "property": "electronic permittivity and Born charges", "method": {"name": "HSE06 perturbation theory, with the ions held, on the structure from r²SCAN", "program": "dft", "known_error": "In our tests of HSE06 on 19 crystals without moments, the electronic permittivity was typically 2% from the measured one, and at worst 35% too low."}, "notes": ["The indices and the reflectance, at normal incidence, hold well below the gap and above the vibrations, and the polarisability is by Clausius and Mossotti's relation. A single permittivity is a mean over directions, and the single index and the reflectance follow from the mean electronic permittivity. The principal indices are listed lowest first, and the birefringence is their spread.", "Tensors have x along a and y in the plane of a and b, and a Born tensor is that of the atom at its site's listed position, with a row for each direction of the field. An element's sites are numbered in the structure's order.", "The structure's stability wasn't tested in HSE06.", "The remaining notes are on the crystal's structure and ground state.", "The gap in r²SCAN is typically 20 to 30% too narrow, by our tests."], "structure": {"cell": {"a": 6.564, "b": 20.587, "c": 8.223, "beta": 117.02}, "sites": [["Ba", "4e", 0.0077, 0.2212, 0.2684], ["Ba", "4e", 0.4778, 0.0313, 0.2383], ["Ca", "4e", 0.011, 0.5853, 0.7682], ["Ca", "4e", 0.4954, 0.1635, 0.7484], ["B", "4e", 0.1346, 0.5585, 0.4253], ["B", "4e", 0.1453, 0.0652, 0.4075], ["B", "4e", 0.3472, 0.6911, 0.0847], ["B", "4e", 0.3715, 0.1877, 0.0827], ["O", "4e", 0.0481, 0.0908, 0.2228], ["O", "4e", 0.1614, 0.1072, 0.5393], ["O", "4e", 0.2171, 0.5851, 0.5943], ["O", "4e", 0.2191, 0.5031, 0.389], ["O", "4e", 0.2291, 0.0042, 0.4314], ["O", "4e", 0.273, 0.7471, 0.5762], ["O", "4e", 0.2813, 0.2438, 0.1077], ["O", "4e", 0.2913, 0.1548, 0.9225], ["O", "4e", 0.3225, 0.6546, 0.9403], ["O", "4e", 0.4412, 0.6599, 0.2614]], "relaxed_in": "r²SCAN", "starting_structure": "a calculated one from the Materials Project"}, "values": {"electronic_permittivity": 2.73, "refractive_index": 1.65, "principal_refractive_indices": [1.615, 1.655, 1.689], "birefringence": 0.074, "reflectance_below_the_gap": 0.061, "electronic_polarisability_Å3_per_formula_unit": 10.8, "electronic_permittivity_tensor": [[2.61, 0, 0], [0, 2.74, 0], [0, 0, 2.85]], "born_charges_e": [{"site": "Ba1", "mean": 2.63, "tensor": [[2.61, 0.02, -0.05], [0.01, 2.41, -0.02], [-0.05, 0.02, 2.86]]}, {"site": "Ba2", "mean": 2.63, "tensor": [[2.63, 0.03, -0.03], [0.07, 2.46, 0.02], [-0.03, 0.05, 2.78]]}, {"site": "Ca1", "mean": 2.4, "tensor": [[2.35, -0.06, -0.03], [-0.05, 2.49, 0.01], [0, 0.06, 2.36]]}, {"site": "Ca2", "mean": 2.39, "tensor": [[2.37, -0.04, -0.03], [-0.03, 2.46, 0.04], [-0.01, 0, 2.36]]}, {"site": "B1", "mean": 2.0, "tensor": [[1.22, -0.96, 0.31], [-0.87, 1.94, 0.22], [0.38, 0.11, 2.83]]}, {"site": "B2", "mean": 2.0, "tensor": [[0.9, -0.81, -0.15], [-0.72, 2.5, 0.22], [-0.23, 0.04, 2.59]]}, {"site": "B3", "mean": 1.99, "tensor": [[0.89, -0.75, -0.16], [-0.64, 2.38, 0.13], [-0.28, 0, 2.71]]}, {"site": "B4", "mean": 2.01, "tensor": [[1.24, -0.91, 0.35], [-0.82, 2.07, 0.35], [0.41, 0.24, 2.74]]}, {"site": "O1", "mean": -1.73, "tensor": [[-1.08, -0.12, -0.41], [-0.09, -1.56, -0.14], [-0.37, -0.15, -2.55]]}, {"site": "O2", "mean": -1.81, "tensor": [[-1.43, 0.18, 0.25], [0.11, -1.88, -0.51], [0.24, -0.39, -2.1]]}, {"site": "O3", "mean": -1.81, "tensor": [[-1.41, 0.1, 0.09], [0.05, -1.7, -0.41], [0.06, -0.44, -2.33]]}, {"site": "O4", "mean": -1.83, "tensor": [[-1.73, 0.36, 0.07], [0.38, -1.98, -0.15], [0.05, -0.08, -1.78]]}, {"site": "O5", "mean": -1.83, "tensor": [[-1.45, 0.34, -0.09], [0.32, -2.24, 0.15], [-0.06, 0.19, -1.81]]}, {"site": "O6", "mean": -1.84, "tensor": [[-1.51, -0.27, -0.05], [-0.25, -2.19, -0.03], [-0.02, -0.07, -1.82]]}, {"site": "O7", "mean": -1.83, "tensor": [[-1.67, 0.4, 0.03], [0.43, -2.03, -0.1], [0.02, -0.04, -1.8]]}, {"site": "O8", "mean": -1.82, "tensor": [[-1.4, 0.07, 0.07], [0, -1.75, -0.49], [0.05, -0.48, -2.31]]}, {"site": "O9", "mean": -1.81, "tensor": [[-1.47, 0.16, 0.26], [0.09, -1.77, -0.48], [0.25, -0.45, -2.17]]}, {"site": "O10", "mean": -1.74, "tensor": [[-1.06, -0.06, -0.45], [-0.05, -1.59, 0.05], [-0.41, 0.08, -2.56]]}]}, "ground_state": {"method": "r²SCAN", "program": "dft", "energy_above_hull_meV_per_atom": 2, "magnetic_order": "none"}, "run_times": {"this_property": ["HSE06 single point (72 atoms, 6 k-points): 2.0 min on 16 vCPUs (Intel Xeon).", "HSE06 DFPT permittivity and Born charges with their ground state (72 atoms, 6 k-points, further k-points of its own for the field's response): 8.4 min on 32 vCPUs (Intel Xeon).", "Together these used 5.0 vCPU-hours."]}}